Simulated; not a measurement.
{"formula": "Bi2O3", "space_group": "P2_1/c", "property": "relaxed structure and ground state", "method": {"name": "LAK", "program": "VASP 6.6.1", "in_general": "The crystal is relaxed with density functional theory in VASP, a plane-wave PAW code, using LAK, a meta-GGA functional, with spin. DFT starts from a learned potential's guess (PET-MAD or PET-OMat) where that lies near the starting structure, and from the starting structure too where the guess goes far. A few collinear magnetic orders are tried wherever a moment survives, and the relaxation keeps the starting symmetry unless such an order lowers it. All this is at 0 K, for perfectly ordered crystals, without zero-point energy, spin–orbit coupling, a Hubbard U or long-range dispersion forces. VASP gives the energies, forces and stresses, and our own optimiser moves the atoms and the cell, with the stress corrected for the finite cutoff.", "caveats": ["Spin–orbit coupling, which is left out, may narrow this gap. In our tests on 266 insulators with bismuth, pooled over methods from PBE and r²SCAN to hybrids and G₀W₀, it took 0.45 eV off the gap in the median, and up to 1.7."]}, "values": {"volume_Å3_per_atom": 17.74, "density_g_per_cm3": 8.72, "formation_energy_eV_per_atom": -1.291, "band_gap_eV": 2.95, "least_direct_gap_eV": 3.11, "magnetic_order": "none"}, "structure": {"cell": {"a": 5.956, "b": 8.463, "c": 7.665, "beta": 113.33}, "sites": [["Bi", "4e", 0.0262, 0.1787, 0.3579], ["Bi", "4e", 0.4593, 0.5382, 0.7238], ["O", "4e", 0.2338, 0.5261, 0.9912], ["O", "4e", 0.2656, 0.5477, 0.3706], ["O", "4e", 0.2757, 0.191, 0.2074]], "relaxed_in": "LAK", "starting_structure": "a measured one from the Crystallography Open Database", "before_relaxation": {"space_group": "P2_1/c", "cell": {"a": 5.844, "b": 8.157, "c": 7.503, "beta": 112.97}, "sites": [["Bi", "4e", 0.0227, 0.1837, 0.3615], ["Bi", "4e", 0.4599, 0.5426, 0.7238], ["O", "4e", 0.232, 0.5283, 0.9894], ["O", "4e", 0.2649, 0.5477, 0.3728], ["O", "4e", 0.2771, 0.1957, 0.2074]]}}, "measured": ["Measured at an unlisted temperature: a = 5.844 Å, b = 8.157 Å, c = 7.503 Å and β = 112.97° (Ivanov et al., Powder Diffraction 16, 227, 2001; COD 1526458). The relaxed volume is 7.7% larger. In the measured cell, the relaxed fractional coordinates put every atom within 0.06 Å of its measured place."], "notes_on_the_results": {"notes": ["Relaxed Bi₂O₃: space group P2_1/c, 20 atoms in the primitive cell, 17.74 Å³ per atom, 8.72 g/cm³", "Neighbours: Bi1 has 5 O (3 at 2.14 to 2.22 and 2 at 2.61 to 2.73 Å). Bi2 has 6 O at 2.16 to 2.86 Å. O1 has 4 Bi (2 at 2.14 to 2.29 and 2 at 2.61 to 2.86 Å, the nearest two 111° apart). O2 has 3 Bi (1 at 2.16, 1 at 2.22 and 1 at 2.49 Å, the nearest two 111° apart). O3 has 4 Bi (2 at 2.21 to 2.22 and 2 at 2.71 to 2.73 Å, the nearest two 110° apart). The shortest Bi–Bi distance is 3.61 Å.", "The strongest bonds, judged by their lengths, form layers, and the shortest contact between those is Bi–O at 2.71 Å.", "Formation energy: −1.291 eV per atom, from rhombohedral Bi (space group R-3m) and O₂ molecules.", "Magnetism: no moments survive from a start with parallel spins.", "Band gap (LAK): 2.95 eV, indirect, from a point near k = (0.15, 0, −0.53) to Γ. The least direct gap is 3.11 eV, at a point near k = (0.31, 0.02, 0.19). Spin–orbit coupling, which is left out, may narrow this gap. In our tests on 266 insulators with bismuth, pooled over methods from PBE and r²SCAN to hybrids and G₀W₀, it took 0.45 eV off the gap in the median, and up to 1.7. Here k is in the reciprocal axes of the conventional cell."]}, "run_times": {"this_calculation": ["VASP, LAK single point (20 atoms, 20 k-points, spin-polarised, light settings): 9.3 min on 4 vCPUs (AMD EPYC).", "The learned potential PET-OMat, finite-difference Hessian to precondition DFT's relaxation, 3 runs (20 atoms): 9 to 14 s each on 4 vCPUs, summing to 33 s.", "VASP, LAK relaxation, 3 runs (20 atoms): from 8.8 min (20 k-points, 4 steps) to 11 min (20 k-points, 5 steps) on 16 vCPUs, summing to 30 min.", "VASP, LAK single point with band energies (20 atoms, 24 k-points, bands at 172 k-points): 19 min on 16 vCPUs (AMD EPYC).", "Together these used 14 vCPU-hours."]}}